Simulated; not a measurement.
{"formula": "C17H15BrOS", "space_group": "P2_1", "property": "relaxed structure and formation energy", "method": {"name": "r²SCAN+rVV10", "program": "dft", "known_error": "On molecular and organic crystals with hydrogen in our tests, none with a Hubbard U, it put 14 formation energies 0.1 eV per atom below their measured enthalpies, and made volumes 5% too small, on average. Its competing phases and elements may have used any of our builds. Put on one zero, their energies agreed within 0.13 meV per atom in nine of ten, but about one magnetic run in fifty ended in another state."}, "notes": ["The hull is built from a list of measured and predicted phases of these elements, in the same method. Most of those were relaxed by a learned potential and then loosely by DFT, which in a few left the potential's cell as it was.", "The formation energy leaves out zero-point energy, which matters with so much hydrogen.", "The cohesive energy is relative to free atoms, and not to free molecules.", "An organic compound can lie far above the hull and still keep, since its bonds change only over high barriers.", "The groups are judged by their atoms' distances, and leave out bonds to metals.", "A label such as C1 counts that element's sites, in the structure's order.", "The formation energy is relative to graphite, H₂ molecules, O₂ molecules, orthorhombic S₈ and solid Br₂.", "Our list of phases has no other structure of this formula, so none was compared.", "In a crystal of molecules, the gap in r²SCAN+rVV10 was typically 35 to 45% narrower than by G₀W₀ in our tests."], "structure": {"cell": {"a": 5.111, "b": 10.43, "c": 13.313, "beta": 99.36}, "sites": [["C", "2a", -0.0017, 0, 0.3098], ["C", "2a", 0.0305, 0.3196, 0.2481], ["C", "2a", 0.0621, 0.6312, 0.5394], ["C", "2a", 0.0922, 0.1568, 0.8731], ["C", "2a", 0.0754, 0.7721, 0.1186], ["C", "2a", 0.0799, 0.875, 0.1847], ["C", "2a", 0.1284, 0.5243, 0.6025], ["C", "2a", 0.1752, 0.0662, 0.2612], ["C", "2a", 0.1814, 0.6511, 0.4544], ["C", "2a", 0.2321, 0.9853, 0.1802], ["C", "2a", 0.2382, 0.786, 0.045], ["C", "2a", 0.3187, 0.4378, 0.5775], ["C", "2a", 0.3695, 0.5642, 0.4323], ["C", "2a", 0.3958, -0.005, 0.1062], ["C", "2a", 0.3981, 0.8946, 0.0377], ["C", "2a", 0.4396, 0.4573, 0.4928], ["C", "2a", 0.4352, 0.4016, 0.0452], ["H", "2a", 0.0347, 0.1106, 0.799], ["H", "2a", 0.0341, 0.8117, 0.8339], ["H", "2a", 0.073, 0.0871, 0.9324], ["H", "2a", 0.0886, 0.1976, 0.4443], ["H", "2a", 0.0963, 0.4172, 0.2669], ["H", "2a", 0.1317, 0.7954, 0.7114], ["H", "2a", 0.1246, 0.7325, 0.405], ["H", "2a", 0.3014, 0.1834, 0.8796], ["H", "2a", 0.2429, 0.7082, -0.009], ["H", "2a", 0.2638, 0.4638, 0.0236], ["H", "2a", 0.3733, 0.3548, 0.6253], ["H", "2a", 0.4143, 0.8901, 0.5259], ["H", "2a", 0.3635, 0.3071, 0.0632], ["H", "2a", 0.5193, 0.0791, 0.1032], ["H", "2a", 0.5488, 0.4394, 0.1159], ["O", "2a", 0.0618, 0.3833, 0.737], ["S", "2a", 0.3158, 0.2177, 0.2881], ["Br", "2a", 0.468, 0.0912, 0.6846]], "relaxed_in": "r²SCAN+rVV10", "before_relaxation": {"source": "a measured one from the Crystallography Open Database", "space_group": "P2_1", "cell": {"a": 5.233, "b": 10.66, "c": 13.637, "beta": 98.09}, "sites": [["C", "2a", 0.0091, 0, 0.313], ["C", "2a", 0.031, 0.3124, 0.2457], ["C", "2a", 0.0585, 0.6234, 0.5379], ["C", "2a", 0.0696, 0.1665, 0.8687], ["C", "2a", 0.0931, 0.7808, 0.1233], ["C", "2a", 0.0959, 0.8795, 0.1892], ["C", "2a", 0.1192, 0.5205, 0.6005], ["C", "2a", 0.177, 0.0668, 0.265], ["C", "2a", 0.1811, 0.6408, 0.4554], ["C", "2a", 0.237, 0.9895, 0.1841], ["C", "2a", 0.2494, 0.7992, 0.0505], ["C", "2a", 0.3069, 0.436, 0.5776], ["C", "2a", 0.3659, 0.5558, 0.4346], ["C", "2a", 0.3917, 0.0028, 0.1096], ["C", "2a", 0.3984, 0.9071, 0.0422], ["C", "2a", 0.431, 0.454, 0.4952], ["C", "2a", 0.4367, 0.4173, 0.039], ["H", "2a", 0.0178, 0.1266, 0.806], ["H", "2a", 0.0207, 0.7964, 0.8235], ["H", "2a", 0.0473, 0.1092, 0.9212], ["H", "2a", 0.0655, 0.1807, 0.4482], ["H", "2a", 0.0756, 0.3993, 0.2552], ["H", "2a", 0.1087, 0.7925, 0.7183], ["H", "2a", 0.1395, 0.7094, 0.4141], ["H", "2a", 0.2478, 0.1905, 0.8739], ["H", "2a", 0.2559, 0.7359, 0.004], ["H", "2a", 0.2597, 0.4286, 0.0105], ["H", "2a", 0.3491, 0.3668, 0.6182], ["H", "2a", 0.4432, 0.8979, 0.519], ["H", "2a", 0.4529, 0.3421, 0.078], ["H", "2a", 0.4889, 0.0752, 0.1054], ["H", "2a", 0.4919, 0.4879, 0.0803], ["O", "2a", 0.0436, 0.384, 0.7323], ["S", "2a", 0.3038, 0.2177, 0.29], ["Br", "2a", 0.4698, 0.0803, 0.6791]]}}, "values": {"formation_energy_eV_per_atom": -0.062, "energy_above_hull_meV_per_atom": 167, "cohesive_energy_eV_per_atom": 5.02, "band_gap_eV": 2.68, "gap_is_direct": false, "least_direct_gap_eV": 2.75, "density_g_per_cm3": 1.65, "volume_Å3_per_atom": 10.0, "magnetic_order": "none", "covalent_groups_of_non_metals_per_formula_unit": {"C17H15BrOS": 1}, "dimensions_of_bonding": 0, "is_polar": true, "nearest_neighbours_Å": {"C–H": 1.08, "C–O": 1.37, "C–C": 1.38, "C–S": 1.75, "C–Br": 1.9}, "neighbours": {"C1 and C6": "1 O at 1.37 to 1.38 Å and 2 C at 1.38 to 1.45 Å", "C2": "3 H at 1.09 Å and 1 S at 1.81 Å", "C3, C9, C11, C12, C14 and C16": "1 H at 1.08 to 1.09 Å and 2 C at 1.39 to 1.41 Å (C–C–C 119 to 123°)", "C4 and C17": "3 H at 1.09 to 1.10 Å and 1 C at 1.49 to 1.50 Å", "C5, C7, C10 and C15": "3 C at 1.39 to 1.50 Å", "C8": "2 C at 1.38 and 1.44 Å (107° apart) and 1 S at 1.75 Å", "C13": "2 C at 1.39 Å (122° apart) and 1 Br at 1.90 Å", "H1, H2, H3, H4, H5, H6, H7, H8, H9, H10, H11, H12, H13, H14 and H15": "1 C at 1.08 to 1.10 Å", "O": "2 C at 1.37 and 1.38 Å (107° apart)", "S": "2 C at 1.75 and 1.81 Å (101° apart)", "Br": "1 C at 1.90 Å"}, "lowest_mixture_of_other_formulas": [{"formula": "CH4", "space_group": "I-43m", "share_of_atoms": 0.429, "formation_energy_eV_per_atom": -0.258, "structure_is_from": "the Materials Project"}, {"formula": "C", "share_of_atoms": 0.4}, {"formula": "(H3O)Br", "space_group": "R3m", "share_of_atoms": 0.143, "formation_energy_eV_per_atom": -0.827, "structure_is_from": "the Materials Project"}, {"formula": "S", "share_of_atoms": 0.029}], "energy_above_that_mixture_meV_per_atom": 167}, "measured": ["Measured at an unlisted temperature: a = 5.233 Å, b = 10.660 Å, c = 13.637 Å and β = 98.09° (source paper unknown; COD 2217236). The relaxed volume is 7.0% smaller. In the measured cell, the relaxed fractional coordinates put every atom but H within 0.18 Å of its measured place, and every H within 0.74 Å. A measured place of H is often rough, above all where it was found with X-rays, which hardly see H and put it too near the atom that it is bonded to."], "notes_on_the_results": {"notes": ["DFT reaches this structure both by itself and after a learned potential has taken the relaxation's first steps. No distortion of lower symmetry was looked for, except any that an order of spins or orbitals brings, so the crystal may be unstable against one.", "Its volume ends 7% smaller than in the measured structure from which it began. The calculation leaves out thermal and zero-point expansion.", "The strongest bonds, judged by their lengths, form separate C₁₇H₁₅OSBr groups, and the shortest contact between those is H–H at 2.26 Å. Between atoms other than H it is C–C at 3.36 Å.", "No moments survive from a start with parallel spins.", "The band gap is indirect, from the zone-boundary point k = (0.5, 0, −0.5) to a point near k = (0, 0.33, 0). The least direct gap lies at the zone-boundary point k = (0, 0, 0.5). Here k is in the reciprocal axes of the conventional cell."]}, "run_times": {"relaxation_and_ground_state": ["The learned potential PET-MAD, first guess at the structure, which DFT may not use (70 atoms): 69 s on 4 vCPUs (AMD EPYC).", "r²SCAN+rVV10 single point, 2 runs (70 atoms, 16 k-points, spin-polarised): 14 to 16 s each on 16 vCPUs (AMD EPYC).", "r²SCAN+rVV10 relaxation, 4 runs (70 atoms): from 18 s (16 k-points, 2 steps) to 44 s (16 k-points, 16 steps) on 16 vCPUs, summing to 1.9 min.", "r²SCAN+rVV10 single point with band energies, 2 runs (70 atoms, 16 k-points): 18 s (bands at 35 k-points) and 31 s (bands at 63 k-points) on 16 vCPUs (AMD EPYC).", "Together these used 56 vCPU-minutes."]}}